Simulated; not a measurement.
{"formula": "KErIn2Br6", "space_group": "R3", "property": "refractive index and optical absorption", "method": {"name": "r²SCAN+rVV10 by independent particles, moved to HSE06's gap, without excitons, local fields, phonons or spin–orbit coupling", "program": "our DFT code", "known_error": "We have no test with 4f electrons held in the core, and in our tests on 54 other crystals with direct gaps over 1.2 eV, it missed the refractive index measured below the gap by 3% on average."}, "notes": ["The 4f electrons of Er are held in the core, so every transition from or to them is missing, and the real crystal can absorb light below these onsets.", "Spin–orbit coupling, which is left out, may lower the onsets.", "The onsets rest on HSE06's gap, which is too narrow in such halides, and leave out excitons, which lower a real edge and so take back part of that error. In our tests on five, that gap lay from 1.5 eV under the measured edge of absorption to 0.3 above it.", "Coordinates of k are in the reciprocal axes of the conventional cell.", "The remaining notes are on the crystal's structure and ground state.", "Er is calculated as trivalent, with its 4f electrons held in the core, so their moment and levels are left out. Its PAW file is pslibrary's, regenerated with an added f projector that was set by agreement with VASP.", "The gap in r²SCAN+rVV10 is usually too narrow, but the 4f levels that are left out, above all Pr's and Tb's, can really lie inside a wide gap, and make the real one narrower still."], "caution": "The crystal's structure or ground state is in some doubt; see the notes after the results.", "structure": {"cell": {"a": 8.149, "c": 18.417}, "sites": [["K", "3a", 0, 0, 0], ["Er", "3a", 0, 0, 0.4858], ["In", "3a", 0, 0, 0.2608], ["In", "3a", 0, 0, 0.7756], ["Br", "9b", 0.0207, 0.4144, 0.23], ["Br", "9b", 0.0758, 0.682, 0.0575]], "relaxed_in": "r²SCAN+rVV10", "starting_structure": "a calculated one from the Alexandria database"}, "values": {"refractive_index_at_long_wavelengths": 1.97, "electronic_permittivity": 3.86, "refractive_index_at_589_nm": 2.05, "refractive_index_at_589_nm_by_polarisation": {"across c": 2.06, "along c": 2.02}, "birefringence_at_long_wavelengths": 0.038, "birefringence_at_589_nm": 0.044, "abbe_number": 16, "onset_of_direct_absorption_at_1_per_μm_eV": 4.17, "onset_above_band_gap_eV": 0.13, "onset_of_direct_absorption_at_10_per_μm_eV": 4.23, "direct_absorption_at_589_nm_per_μm": 0, "efficiency_of_an_ideal_solar_cell_0.5_μm_thick_by_direct_absorption_percent": 0.0}, "ground_state": {"method": "r²SCAN+rVV10", "program": "our DFT code", "energy_above_hull_meV_per_atom": 43, "magnetic_order_without_4f_moments": "none"}, "notes_on_the_results": {"notes": ["Every transition is moved up by 0.54 eV, which makes the least direct gap 4.16 eV, as in HSE06. The band gap in HSE06 is 4.04 eV, and without phonons nothing is absorbed between the two.", "The transition across r²SCAN+rVV10's least direct gap, at the zone-boundary point k = (0, 0, 1.5), is weak: its Kane energy 2|p|²/m is 0.08 eV, as a mean over polarisations (0.00 across c and 0.25 along c). The first transition at that point whose mean Kane energy is 1 eV or more lies 0.22 eV higher. But absorption is strong just above that gap, so the transition across the least direct gap doesn't describe the edge.", "The polarisations' onsets lie close together: their spread, from where one reaches 1 per μm to where all do, is 0.01 eV.", "Up to 11 eV, the mean ε₂, smoothed by 0.1 eV, has peaks of 5.1 at 4.9 eV, 7.0 at 6.0 eV, 3.5 at 8.3 eV and 3.9 at 9.3 eV.", "The remaining notes are on the crystal's structure and ground state.", "The crystal's relaxation moved far from the starting structure."]}, "run_times": {"this_property": ["Our DFT code, HSE06 single point with band energies (10 atoms, 16 k-points, bands at 3 k-points): 58 s on 16 vCPUs (Intel Xeon).", "Our DFT code, r²SCAN+rVV10 single point with independent-particle optics (10 atoms, 4×4×4 k-mesh, 110 bands, k·p interpolation between the k-points): 75 s on 4 vCPUs (Intel Xeon).", "Our DFT code, r²SCAN+rVV10 single point with independent-particle optics (10 atoms, 4×4×4 k-mesh, 1 k-point for the optics, 34 empty bands): 53 s on 4 vCPUs (Intel Xeon).", "Together these used 24 vCPU-minutes."]}}